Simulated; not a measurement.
{"formula": "InSiP3", "space_group": "Pnma", "property": "self-trapping of a carrier as a small polaron", "of": {"carrier": "electron"}, "method": {"name": "r²SCAN supercell at one k-point, searched from several distortions in PBEsol, with the carrier's self-interaction avoided by taking its energy from an orbital of the distorted, neutral cell and its forces from a run with a twentieth of it", "program": "VASP 6.6.1, with our DFT code for the permittivities", "known_error": "In 34 cases in oxides and halides, of which only three were free holes, it agreed with measurement on whether a carrier traps itself."}, "notes": ["A starting distortion around a single atom was calculated for In and Si, and for no other element."], "caution": "The crystal's structure or ground state is in some doubt; see the notes after the results.", "structure": {"cell": {"a": 6.124, "b": 10.182, "c": 6.58}, "sites": [["In", "4a", 0, 0, 0], ["Si", "4c", 0.0005, 0.25, 0.4199], ["P", "4c", 0.1296, 0.25, 0.1011], ["P", "8d", 0.0968, 0.0665, 0.5927]], "relaxed_in": "r²SCAN", "starting_structure": "a calculated one from the Alexandria database"}, "values": {"trapping_energy_eV": 0.0}, "ground_state": {"method": "r²SCAN", "program": "our DFT code", "energy_above_hull_meV_per_atom": 19, "magnetic_order": "none"}, "notes_on_the_results": {"notes": ["The supercell has 80 atoms, and its images lie 12.2 Å apart. In that cell, at one mean-value k-point, away from Γ, VASP relaxed five starting distortions with PBEsol, in which none bound the electron, and then the likeliest of them with r²SCAN. In r²SCAN, at that k-point, the undistorted cell's lowest empty orbital is 51% on In, 38% on P and 11% on Si, counting only what lies within spheres about the atoms, which would miss much of it if it is s-like.", "No self-trapped electron was found. From the likeliest starting structure it spread too far to count as localised in both functionals, even when the forces that it exerts on the atoms were artificially increased. So the trapping energy is given as 0. A large polaron, wider than the cell, isn't ruled out.", "The remaining notes are on the crystal's structure and ground state.", "In r²SCAN, a gap as narrow as this crystal's is often half the real one, or less."]}, "run_times": {"this_property": ["Our DFT code, r²SCAN single point (20 atoms, 24 k-points): 14 s on 4 vCPUs (Intel Xeon).", "Our DFT code, r²SCAN DFPT Γ-point phonons, permittivity and Born charges with their ground state (20 atoms, 90 k-points, 360-point k-mesh for the density and further k-points of its own for the field's response): 3.6 min on 16 vCPUs (Intel Xeon)."]}}